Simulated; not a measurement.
{"property": "capture of carriers at a defect's level", "host": "wurtzite AlN", "formula": "AlN", "space_group": "P6_3mc", "defect": "Ge on a site of Al next to an interstitial H", "symbol": "Ge_Al–H_i", "level": "(-1/-2)", "series": ["Capture at the levels of Ge_Al–H_i in wurtzite AlN", "Capture at the (-1/-2) level of Ge_Al in wurtzite AlN, alone and with a neighbouring defect", "Capture at the (-1/-2) level of H_i in wurtzite AlN, alone and with a neighbouring defect"], "method": "Every value is calculated by DFT, and not measured, in our plane-wave PAW DFT code. Each is under its method's name: the screened hybrid HSE06; DD-r²SCAN, which is r²SCAN with a share of 1/ε∞ = 0.236 of unscreened exact exchange; the middle-range hybrid HISS; or plain r²SCAN, whose gap is too narrow. The cell has 160 sites, on r²SCAN's lattice, with one mean-value k-point and smooth cutoffs centred on 480 eV (HSE06 and HISS) and 510 eV (DD-r²SCAN and r²SCAN). Each charge's start came from a search of many sites, shapes and spins in r²SCAN and HSE06, on an earlier build. HSE06 relaxed those starts. To find two states that a downhill path joins, one charge's structure is then given the other charge and relaxed. Each method relaxed both states at those spins, and followed each along the line through the minima, with closed shells kept unpolarised. Lower electronic states were searched for at both minima's structures, and not at the other points. The points take a looser SCF tolerance than the default, which moved a test's energy by under 0.2 meV. Where the carrier leaves its orbital on the defect, the difference of the two curves is extended as a straight line. Levels have Kumagai and Oba's correction (Phys. Rev. B 89, 195205), and count from that method's own band edges. The ions beyond the cell are added, as a second vibration that a point charge displaces, to the relaxation energies, Huang–Rhys factors, light, barriers and cross-sections. Cross-sections follow Alkauskas, Yan and Van de Walle (Phys. Rev. B 90, 075202), on each method's anharmonic curves. All take HSE06's electron–phonon coupling with the bands within 26 meV of the edge, uncorrected for the cell's charge, and a point charge's Sommerfeld factor at HSE06's harmonic mean mass. That analysis is by our own code. There is no spin–orbit coupling, dispersion term, vibrational entropy or narrowing of the gap by vibrations.", "lab_check": {"result": "This kind missed most of the marks that were set before it was compared with measurements. Only its levels passed. The figures are HSE06's, mostly for Si, Ge and GaN, and no gate oxide or silicon nitride was checked.", "levels": "Passed in HSE06 and DD-r²SCAN, and missed in the other two. 55 of 57 were found, and missed by 0.13 eV on average (10% of the gap), and by up to 0.67. DD-r²SCAN's missed by 0.13, HISS's by 0.18 and r²SCAN's by 0.28. Differences within a host missed by 0.14 eV, which is 90% of their mean size, though those over 0.2 eV had the right sign in 93% of pairs. The only three in oxides (Ga₂O₃ and ZnO) were all about 0.4 eV too shallow (34 to 71% of their depth). HSE06's gaps of GaN and AlN are 8% too narrow, and the other hybrids' 5 to 16% too wide. Oxides' gaps may be further off.", "relaxation_energies": "Missed. 20 were too large by 0.17 eV on average (53% of the measured mean), as an offset and not a factor, and the other hybrids' were larger still. In GaN about 0.07 eV of that comes from how the measured ones are defined. Changes within a host were good to 28%, and those over 0.1 eV had the right sign in 96% of pairs. Ten phonon energies were 37% too low, largely as they leave out the ions beyond the cell.", "light": "Missed. All 16 energies were too low, by 0.45 eV on average (17%; DD-r²SCAN's missed by 12% and HISS's by 11%) and by up to 1.3 in ZnO, though changes over 0.2 eV within a host all had the right sign. Ten widths in GaN were within 11% on average, but their order was unreliable.", "cross_sections": "Missed badly. 30 of 44 got a value. The 16 that release under three times their relaxation energy were off by a median factor of 10, and by up to 10⁵. The other 14 were off by a median factor of about 6,000, and by up to 10¹⁰ or more, nearly all too low, as were all 7 at attractive centres.", "barriers": "Missed. The cross-sections' own had a value for only 11, which missed by 0.02 eV on average, or as much as their size. Of the 16 classical barriers on the curves, 8 were under 0.1 eV, and the rest were 0.12 to 2.3 eV. So a high barrier or a small cross-section here doesn't show that the real capture is slow."}, "known_error": "A random sample, of 69 levels of 25 defects, was repeated in HSE06 in a cell about twice as large, at one k-point. In gaps over 2 eV the levels moved by 0.3% of the gap on average, the relaxation energies by 1.5% of their mean and the barriers by 5% of theirs. In narrower gaps those were 1.3%, 7% and 27%, the last mostly in a few cases. Cross-sections typically moved under twofold, but at worst by over 10⁵ (in Ge). By the later, fuller set of those repeats, about one in nine distances between the minima, and one in seven Huang–Rhys factors, moved by 10% or more. Searching 26 crossings in all coordinates changed their barriers by about 20% of their mean, and lowered 5 by over 0.1 eV. In a small cell, VASP's HSE06 repeated 172 sums of the two relaxation energies to 0.3% of their mean in the wider gaps, and to 0.5% in the narrower. In one more it ended in another electronic state, and was 55% higher. A barrier that rests on an extended curve is rough. Searching 61 defects again, with three times the random moves, found a lower state at 7 of their 183 stable charges (4%).", "definitions": "Q is the mass-weighted distance along the straight line from the higher charge's minimum (x = 0) to the lower's (x = 1). A charge's relaxation energy is its energy at the other's structure above its own minimum. Its phonon energy is from the cell's curvature along Q about that minimum, and its Huang–Rhys factor counts the phonons in its relaxation. A barrier on the curves is the least classical energy at which the two states meet, with the carrier at its band's edge. Tunnelling or a crossing off the line can make a real activation energy far lower, and a repulsive centre's field adds to it. Marcus's is (released − λ)²/4λ, for the mean relaxation energy λ, where the two are within twofold. A capture is inverted if it releases more than the final charge's relaxation energy. Light's energies are vertical ones, between the level and that band's edge. They're given where they lie in the gap and both charges keep the carrier on the defect, and don't show that it glows. A width is at half height, for a Gaussian. It takes one vibration along the line for all those in the cell, and so is narrower than they would give wherever soft and stiff ones both take part. A cross-section is for direct capture by many phonons alone, into one final structure, and is the coefficient over √(3kT/m), with the density-of-states mass. It leaves out capture through excited or hydrogen-like states, other vibrations, Auger capture and light, so a real one can be far larger. The carrier is taken to be in its band, though many oxides trap holes by themselves. A host's atom between the sites, with an empty site beside it, has sometimes just swung aside by about 1 Å, with its bonds whole. A small v is a vacancy.", "notes_with_values_in_HSE06_unless_they_name_another_method": ["Some of these results are doubtful; see the notes after them."], "band_gap_eV": {"HSE06": 5.59, "DD-r²SCAN": 6.65, "HISS": 6.62, "r²SCAN": 4.91}, "level_above_valence_band_eV": {"HSE06": 4.65, "DD-r²SCAN": 5.23, "HISS": 5.14, "r²SCAN": 4.15}, "distance_between_the_minima_u½Å": {"HSE06": 3.25, "DD-r²SCAN": 3.22, "HISS": 3.22, "r²SCAN": 3.18}, "longest_move_of_an_atom_Å": {"HSE06": 0.59, "DD-r²SCAN": 0.6, "HISS": 0.6, "r²SCAN": 0.58}, "part_of_each_relaxation_energy_from_ions_beyond_the_cell_eV": 0.2, "states": [{"charge": -1, "net_spin_μB": 1, "structure_in_HSE06": "One Ge lies on a 4-fold site of Al, with 1 H at 1.66 Å and 4 N at 2.01 to 2.30 Å. One H lies between the sites, with 1 Ge at 1.66 Å and 2 Al at 1.85 Å. Those two atoms are 1.66 Å apart.", "relaxation_energy_eV": {"HSE06": 1.18, "DD-r²SCAN": 1.22, "HISS": 1.27, "r²SCAN": 1.15}, "phonon_energy_meV": {"HSE06": 31, "DD-r²SCAN": 33, "HISS": 34, "r²SCAN": 32}, "Huang_Rhys_factor": {"HSE06": 33.0, "DD-r²SCAN": 33.0, "HISS": 33.0, "r²SCAN": 32.0}}, {"charge": -2, "net_spin_μB": 0, "structure_in_HSE06": "One Ge lies on a 4-fold site of Al, with 1 H at 1.71 Å and 4 N at 2.03 to 2.63 Å. One H lies between the sites, with 1 Ge at 1.71 Å, 2 Al at 1.88 to 1.89 Å and 1 N at 2.26 Å. Those two atoms are 1.71 Å apart. Of the host's other atoms, these have drawn together: N–Al from 3.08 to 2.00 Å.", "relaxation_energy_eV": {"HSE06": 1.45, "DD-r²SCAN": 1.53, "HISS": 1.61, "r²SCAN": 1.34}, "phonon_energy_meV": {"HSE06": 50, "DD-r²SCAN": 51, "HISS": 52, "r²SCAN": 49}, "Huang_Rhys_factor": {"HSE06": 27.0, "DD-r²SCAN": 28.0, "HISS": 29.0, "r²SCAN": 25.0}}], "electron_capture": {"reaction": "Ge_Al–H_i(-1) + e⁻ → Ge_Al–H_i(-2)", "centre": "repulsive", "energy_released_eV": {"HSE06": 0.94, "DD-r²SCAN": 1.42, "HISS": 1.47, "r²SCAN": 0.76}, "barrier_on_the_curves_eV": {"HSE06": 0.06, "DD-r²SCAN": 0.0, "HISS": 0.0, "r²SCAN": 0.09}, "Marcus's_barrier_eV": {"HSE06": 0.03, "DD-r²SCAN": 0.0, "HISS": 0.0, "r²SCAN": 0.05}, "absorbed_light_that_frees_the_carrier_eV": {"HSE06": 2.12, "DD-r²SCAN": 2.64, "HISS": 2.74, "r²SCAN": 1.91}, "direct_multiphonon_cross_section_at_300_K_cm²": {"HSE06": 4e-17, "DD-r²SCAN": 3.3e-16, "HISS": 3e-16, "r²SCAN": 1.5e-17}, "its_range_among_the_hybrids_in_decades": 0.9, "in_HSE06": {"coupling_eV_per_u½Å": 0.062, "coupling_taken_at": "Ge_Al–H_i(-2)", "Sommerfeld_factor_at_300_K": 0.0077, "coefficient_at_300_K_cm³_per_s": 8.5e-10, "cross_section_cm²": {"150 K": 5.2e-18, "450 K": 1e-16}, "its_activation_energy_near_300_K_eV": 0.07}}, "hole_capture": {"reaction": "Ge_Al–H_i(-2) + h⁺ → Ge_Al–H_i(-1)", "centre": "attractive", "energy_released_eV": {"HSE06": 4.65, "DD-r²SCAN": 5.23, "HISS": 5.14, "r²SCAN": 4.15}, "barrier_on_the_curves_eV": {"HSE06": "over 2.5", "DD-r²SCAN": "over 2.5", "HISS": "over 2.5", "r²SCAN": "over 2.5"}, "Marcus's_barrier_eV": {"HSE06": 2.12, "DD-r²SCAN": "over 2.5", "HISS": 2.39, "r²SCAN": 1.69}, "emitted_light_eV": {"HSE06": 3.47, "DD-r²SCAN": 4.01, "HISS": 3.88, "r²SCAN": 3.0}, "its_width_at_0_K_eV": {"HSE06": 0.49, "DD-r²SCAN": 0.49, "HISS": 0.49, "r²SCAN": 0.48}, "doubts_on_the_cross_section": "In HSE06 the capture releases over three times its relaxation energy, where one vibration gives far too little, and other routes usually take over. An attractive centre often captures much faster through its hydrogen-like states.", "direct_multiphonon_cross_section_at_300_K_cm²": {"HSE06": "under 1e-24", "DD-r²SCAN": "under 1e-24", "HISS": "under 1e-24", "r²SCAN": "under 1e-24"}, "in_HSE06": {"coupling_eV_per_u½Å": 0.051, "coupling_taken_at": "Ge_Al–H_i(-1)", "Sommerfeld_factor_at_300_K": 32.0}}, "agreement_between_methods": {"the_level_lies": {"in the gap's upper half": "HSE06, DD-r²SCAN, HISS and r²SCAN"}, "the_lower_barrier_on_the_curves_is": {"the electron's": "HSE06, DD-r²SCAN, HISS and r²SCAN"}, "the_electron's_capture_is": {"not inverted": "HSE06, DD-r²SCAN, HISS and r²SCAN"}, "the_hole's_capture_is": {"inverted": "HSE06, DD-r²SCAN, HISS and r²SCAN"}, "range_of_λ_among_the_hybrids_as_percent_of_its_mean": 9}, "atoms_in_HSE06": {"orbital_that_takes_the_carrier": "By Löwdin's projections at x = 0.4 and one k-point, which can make like atoms differ, it has 35% on Ge1 (mostly s), 15% on N7 (mostly p), 15% on N3 (mostly p), 6% on N2 (mostly p) and 6% on N1 (mostly p), and 4% on the half of the atoms that is furthest from the defect.", "bonds_and_near_distances_that_change_most_Å_from_-1_to_-2": ["N3–Al3 2.785 → 2.000", "N3–Ge1 2.101 → 2.632", "Al3–N9 1.919 → 2.066", "N7–Ge1 2.303 → 2.357", "Ge1–H1 1.657 → 1.707", "N8–Al3 1.895 → 1.944"], "columns": "atom | place at x = 0, in Å from the defect's middle | move to x = 1, in Å | moments at x = 0 and 1, in μB | Bader charges likewise", "nearest_atoms": ["Ge1 | -0.68 0.39 -0.28 | -0.10 0.06 0.05 | 0.28 0.00 | 1.50 1.04", "H1 | 0.68 -0.39 0.28 | -0.07 0.04 0.10 | 0.00 0.00 | -0.69 -0.69", "Al1 | 2.20 0.45 -0.34 | -0.05 0.00 0.02 | 0.01 0.00 | 2.49 2.49", "Al2 | 0.72 -2.13 -0.34 | -0.03 0.04 0.01 | 0.01 0.00 | 2.49 2.49", "N1 | 0.81 1.50 -1.06 | -0.05 -0.04 -0.03 | 0.09 0.00 | -2.25 -2.28", "N2 | -0.89 -1.45 -1.07 | 0.01 0.07 -0.02 | 0.10 0.00 | -2.25 -2.28", "N3 | -0.85 0.49 1.81 | 0.06 -0.03 0.59 | 0.13 0.00 | -2.26 -2.46", "N4 | 0.71 -2.24 1.59 | 0.01 -0.01 0.01 | 0.00 0.00 | -2.47 -2.48", "N5 | 2.29 0.51 1.59 | 0.01 0.00 0.01 | 0.00 0.00 | -2.47 -2.48", "N6 | 2.32 -1.34 -1.01 | -0.02 0.01 0.01 | 0.00 0.00 | -2.47 -2.48", "N7 | -2.56 1.48 -1.03 | -0.10 0.05 -0.12 | 0.15 0.00 | -2.29 -2.37", "N8 | -0.85 -1.33 4.09 | 0.01 -0.12 0.09 | 0.01 0.00 | -2.49 -2.48", "Al3 | -0.85 0.49 4.59 | 0.02 -0.01 -0.20 | 0.01 0.00 | 2.48 2.50", "N9 | -0.85 0.49 6.51 | 0.01 0.00 -0.05 | 0.00 0.00 | -2.48 -2.47"]}, "curves_in_HSE06": {"columns": "x | Q in u½Å | the cell's energy in eV above its own minimum, of Ge_Al–H_i(-1) | of Ge_Al–H_i(-2). Brackets mark a point that the curve leaves out, as one charge's electrons are changing their state there or before it, and a dash one that wasn't obtained.", "points": ["-1.00 | -3.23 | 2.667 | –", "-0.81 | -2.62 | 1.467 | (3.509)", "-0.60 | -1.95 | 0.673 | (2.638)", "-0.37 | -1.19 | 0.203 | 1.979", "0.00 | 0.00 | 0.000 | 1.249", "0.20 | 0.65 | 0.044 | 0.906", "0.40 | 1.30 | 0.164 | 0.590", "0.60 | 1.95 | 0.352 | 0.310", "0.80 | 2.60 | 0.613 | 0.094", "1.00 | 3.25 | 0.983 | 0.000", "1.26 | 4.08 | 1.795 | 0.269", "1.37 | 4.45 | 2.374 | 0.642", "1.51 | 4.89 | 3.424 | 1.466", "1.62 | 5.27 | 4.810 | 2.680"]}, "host_crystal": {"primitive_cell_Å": ["3.1071 0.0000 0.0000", "-1.5536 2.6908 0.0000", "0.0000 0.0000 4.9789"], "supercell_matrix": [[-4, 0, 0], [1, -2, 2], [2, 5, 0]], "nearest_image_Å": 12.4, "means_over_directions_in_r²SCAN": {"optical_permittivity": 4.24, "static_permittivity": 8.23, "mean_longitudinal_optical_phonon_meV": 113}, "masses_of_one_band_and_valley_in_HSE06": {"electron": {"density_of_states": 0.3, "harmonic_mean": 0.3}, "hole": {"density_of_states": 1.6, "harmonic_mean": 0.64}}}, "notes_on_the_results": {"notes_with_values_in_HSE06_unless_they_name_another_method": ["Ge_Al–H_i(-1) is never the lowest charge (a negative U), by at least 0.44 eV: 0 and -2 are equal at 5.10 eV from the valence band's edge.", "In the search for starts this pair at -2 lay above its separated parts at every Fermi level, so there it isn't bound, and would last only while they can't move."]}, "run_times": ["HSE06 relaxation and search for lower electronic states in our DFT code, 3 runs (161 atoms): 18 to 22 s each on one H100.", "HSE06 in our DFT code: both charges' relaxations, the points of both curves, and the searches for lower electronic states (161 atoms): 116 s on one H100.", "HSE06 relaxation of the perfect supercell, and band edges in the primitive cell, in our DFT code (160 atoms): 16 s on one H200.", "HSE06 electron–phonon couplings with the band edges in our DFT code (161 atoms): 95 s on one H100.", "DD-r²SCAN in our DFT code: both charges' relaxations, the points of both curves, and the searches for lower electronic states (161 atoms): 175 s on one H100.", "DD-r²SCAN relaxation of the perfect supercell, and band edges in the primitive cell, in our DFT code (160 atoms): 17 s on one H200.", "HISS in our DFT code: both charges' relaxations, the points of both curves, and the searches for lower electronic states (161 atoms): 208 s on one H100.", "HISS relaxation of the perfect supercell, and band edges in the primitive cell, in our DFT code (160 atoms): 34 s on one H200.", "r²SCAN in our DFT code: both charges' relaxations, the points of both curves, and the searches for lower electronic states (161 atoms): 746 s on 32 vCPUs (AMD EPYC 9755).", "r²SCAN relaxation of the perfect supercell, and band edges in the primitive cell, in our DFT code (160 atoms): 12 s on one H200."]}